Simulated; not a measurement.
{"formula": "La6As4P", "space_group": "Cmcm", "property": "electric field gradients and quadrupole couplings", "method": {"name": "r²SCAN+rVV10", "program": "dft", "known_error": "In our tests on 74 crystals, none a known magnet or with a U, 83 quadrupole couplings lay typically 10% from the measured ones, but small ones can be far off, and in four salts with nearly degenerate d orbitals Fe's Mössbauer splittings were mostly 1.6 to 3 times too large."}, "notes": ["The gradients are for atoms at rest. Vzz is the tensor's principal value of largest size. A coupling is the size of eQVzz/h, for the isotope's tabulated quadrupole moment Q (Stone, IAEA, INDC(NDS)-0833, 2021). A site's number counts its element's sites in the structure's order.", "The gradients are those of the magnetic state, whose order, uneven filling of the orbitals or slight distortion can give a site a gradient or an asymmetry that the structure's symmetry forbids. Where it makes a site's atoms differ, the largest is given. An NQR line leaves out the hyperfine field of that order, which would split it.", "The remaining notes are on the crystal's structure and ground state.", "r²SCAN+rVV10 can give a metal moments that are too large, or that the real one lacks, and can choose the wrong order."], "caution": "Some of these results are doubtful; see the notes after them.", "structure": {"cell": {"a": 4.29, "b": 14.226, "c": 21.629}, "sites": [["La", "4a", 0, 0, 0], ["La", "4c", 0, 0.1866, 0.25], ["La", "8f", 0, 0.2766, 0.583], ["La", "8f", 0, 0.4501, 0.1677], ["As", "8f", 0, 0.0876, 0.1293], ["As", "8f", 0, 0.3622, 0.0443], ["P", "4c", 0, 0.8344, 0.25]], "relaxed_in": "r²SCAN+rVV10", "starting_structure": "a calculated one from the Alexandria database"}, "values": {"sites": {"La1": {"Vzz_1e21_V_per_m2": -0.6, "asymmetry": 0.05, "isotope": "139La", "quadrupole_coupling_size_MHz": 3.01, "highest_NQR_line_MHz": 0.645}, "La2": {"Vzz_1e21_V_per_m2": 2.69, "asymmetry": 0.5, "isotope": "139La", "quadrupole_coupling_size_MHz": 13.4, "highest_NQR_line_MHz": 2.8}, "La3": {"Vzz_1e21_V_per_m2": 13.7, "asymmetry": 0.0, "isotope": "139La", "quadrupole_coupling_size_MHz": 68.4, "highest_NQR_line_MHz": 14.7}, "La4": {"Vzz_1e21_V_per_m2": 8.96, "asymmetry": 0.12, "isotope": "139La", "quadrupole_coupling_size_MHz": 44.6, "highest_NQR_line_MHz": 9.55}, "As1": {"Vzz_1e21_V_per_m2": 0.53, "asymmetry": 0.68, "Vzz_axis": "at 84° to its shortest bond (to La)", "isotope": "75As", "quadrupole_coupling_size_MHz": 3.98, "highest_NQR_line_MHz": 2.14}, "As2": {"Vzz_1e21_V_per_m2": 1.24, "asymmetry": 0.31, "Vzz_axis": "at 53° to its shortest bond (to La)", "isotope": "75As", "quadrupole_coupling_size_MHz": 9.34, "highest_NQR_line_MHz": 4.74}, "P": {"Vzz_1e21_V_per_m2": 2.88, "asymmetry": 0.34}}}, "ground_state": {"method": "r²SCAN+rVV10", "program": "dft", "energy_above_hull_meV_per_atom": 44, "magnetic_order": "ferromagnetic", "kind_of_order_is_decided_in_this_method": false}, "notes_on_the_results": {"notes": ["At As1, a coarser mesh of k-points changes the gradient by 5%.", "By Löwdin's projections, As1's p orbital along the axis of Vzz holds 1.31 electrons, and the two across it 1.31 each on average; As2's p orbital along the axis of Vzz holds 1.30 electrons, and the two across it 1.30 each on average. These counts move charge from anions to cations, so they compare only between sites with like neighbours, and to about 0.03 electron. In our tests an imbalance of under 0.2 electron followed the gradient poorly.", "At La1, La2, La3, La4 and P, a coarser mesh of k-points may change the gradient by up to a quarter, or by 0.04 × 10²¹ V/m² where it is small.", "The remaining notes are on the crystal's structure and ground state.", "The magnetic order is undecided, since a rougher run with opposed spins, which are slight within the atomic spheres, ended near or below parallel spins and wasn't followed up."]}, "run_times": {"this_property": ["r²SCAN+rVV10 single point with electric field gradients, 2 runs (22 atoms, spin-polarised): 2.2 min (160 k-points) and 3.1 min (300 k-points) on 16 vCPUs (Intel Xeon).", "r²SCAN+rVV10 single point (22 atoms, 160 k-points, spin-polarised): 2.5 min on 16 vCPUs (Intel Xeon).", "Together these used 2.1 vCPU-hours."]}}